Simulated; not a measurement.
{"material": "Au(111) on ScB₂(10−11) (aluminium diboride structure)", "family": "metal films on borides", "design": {"metal": "Au(111)", "substrate": "ScB2(10-11)"}, "interface": "Au(111) on ScB₂(10−11) (aluminium diboride structure)", "metal_structure": "fcc", "model": "A clean film on a clean face, at 0 K. It is strained to a common cell with at least six of its atoms to a layer, and never to a smaller one or a multiple of that, even where the two lattices match, so it usually meets the face at many different sites. The work of adhesion is the work to part them, or twice the metal's surface energy if that is less. The contact angle follows from it by the Young–Dupré equation.", "method": "r²SCAN+rVV10 with PAW at 450 eV, in the DFT code. The learned potential PET-MAD searched for the face's reconstruction and the film's placing, and DFT relaxed the lowest that it found, with the ceramic's lower half held and the film's outer layers rigid. There is no dipole correction. The metal's surface energy is for the film's own strain, by r²SCAN+rVV10, with its own PAW datasets and a smooth cutoff centred on 420 eV. The crystal was strained in the plane as the film is, and its planes' spacing was relaxed. A slab of eight such planes, with one cell in the plane and so no room to reconstruct, was relaxed along its normal, and counted from that crystal. Left free, its planes had moved sideways by under 0.5 Å. With no strain that method gives 1.21 J/m², against 1.22 at 450 eV in the DFT code. Each material's crystal, the ceramic's surface energy and an insulator's band edges were calculated once beforehand, and aren't among this design's timed runs. The crystals and edges are from the DFT code, and a surface energy whose method isn't given above is from the DFT code.", "check_against_measurements": {"summary": "The work of adhesion was compared with published wetting, mostly read at second hand (Samsonov 1973, Passerone 2006 and 2007, and others). Nearly all is of liquid drops, whose works were divided by 0.78, the median ratio of the liquids' measured tensions to the calculated surface energies. On 18 pairs, changes were 1.21 J/m² off, against 1.36 for predicting none. All 18 were calculated to wet fully, though 13 were measured at over 90°, perhaps on oxidised faces. Each value is then twice the metal's surface energy, whatever the substrate. With one disputed pair, Cu on TiB₂, the method is no better than predicting no change. The height is unchecked. Those pairs are all on TiB₂, ZrB₂ and HfB₂, so the other borides are unchecked, as are films of Sb, Bi and compounds.", "properties": {"work of adhesion": {"bar": "missed, with an error in a change of 1.21 J/m² where at most 0.45 was allowed, and 55% of signs right where 80% were needed", "least_change_taken_as_resolved": "1.3 J/m²"}}}, "caution": "Some of these results are doubtful; see the notes after them.", "work_of_adhesion_J_per_m2": 2.61, "work_to_part_J_per_m2": 2.61, "work_to_part_before_sides_relax_J_per_m2": 2.99, "work_to_part_by_PET_MAD_J_per_m2": 2.18, "given_back_as_sides_relax_J_per_m2": {"film": 0.25, "ceramic": 0.13}, "contact_angle_degrees": 22, "metal_surface_energy_J_per_m2": 1.36, "ceramic_surface_energy_mean_of_both_faces_J_per_m2": 2.68, "first_layer_above_highest_ceramic_atom_angstrom": 2.11, "first_layer_to_nearest_ceramic_atom": {"Au–B": {"least_angstrom": 2.17, "mean_angstrom": 2.55, "film_atoms": 9, "film_atoms_near_the_least": 6, "near_means_within_angstrom": 0.35}, "Au–Sc": {"least_angstrom": 2.71, "mean_angstrom": 2.91, "film_atoms": 9, "film_atoms_near_the_least": 7, "near_means_within_angstrom": 0.35}}, "in_the_top_angstrom_of_a_cell_of_the_bare_face": "2 B and 1 Sc", "area_angstrom2": 69.8, "film_principal_strains": [0.0419, 0.0223], "angle_as_laid_between_film_shortest_in_plane_bond_and_face_shortest_repeat_degrees": 29.5, "k_mesh": [3, 3, 1], "crystals": ["ScB₂ is indexed in P6/mmm, with a = 3.139 Å, c = 3.518 Å, as DFT relaxed it. It started from the Crystallography Open Database's entry 1510831, which PET-MAD relaxed first."], "structure_relaxed_by_PET_MAD": {"cell_angstrom": [[-8.385, -2.96, 0.0], [6.805, -5.921, 0.0], [0.0, 0.0, 27.104]], "elements": ["B", "B", "B", "B", "B", "Sc", "Sc", "Sc", "Sc", "Sc", "B", "B", "B", "B", "B", "B", "B", "B", "B", "B", "Sc", "Sc", "Sc", "Sc", "Sc", "B", "B", "B", "B", "B", "B", "B", "B", "B", "B", "Sc", "Sc", "Sc", "Sc", "Sc", "B", "B", "B", "B", "B", "B", "B", "B", "B", "B", "Sc", "Sc", "Sc", "Sc", "Sc", "B", "B", "B", "B", "B", "Au", "Au", "Au", "Au", "Au", "Au", "Au", "Au", "Au", "Au", "Au", "Au", "Au", "Au", "Au", "Au", "Au", "Au", "Au", "Au", "Au", "Au", "Au", "Au", "Au", "Au", "Au", "Au", "Au", "Au", "Au", "Au", "Au", "Au", "Au", "Au"], "positions_angstrom": [[-1.901, -5.664, 5.5], [1.769, -2.703, 5.5], [-2.946, -2.703, 5.5], [-0.856, -8.624, 5.5], [2.814, -5.664, 5.5], [0.509, -4.813, 5.573], [-4.206, -4.813, 5.573], [-0.536, -1.853, 5.573], [1.554, -7.773, 5.573], [5.224, -4.813, 5.573], [-1.879, -3.991, 5.987], [-6.594, -3.991, 5.987], [3.881, -6.952, 5.987], [-0.834, -6.952, 5.987], [2.836, -3.991, 5.987], [-0.763, -3.598, 7.416], [-5.478, -3.598, 7.416], [4.997, -6.558, 7.416], [0.282, -6.558, 7.416], [3.952, -3.598, 7.416], [-2.11, -5.739, 7.844], [1.56, -2.778, 7.844], [-3.155, -2.778, 7.844], [-1.065, -8.699, 7.844], [2.605, -5.739, 7.844], [0.244, -4.908, 8.146], [-4.471, -4.908, 8.146], [-0.801, -1.948, 8.146], [-5.516, -1.948, 8.146], [4.959, -4.908, 8.146], [1.28, -4.545, 9.612], [-3.442, -4.543, 9.604], [0.23, -1.585, 9.607], [-4.483, -1.58, 9.611], [-2.401, -7.506, 9.611], [-1.08, -3.71, 9.932], [-5.796, -3.707, 9.935], [-2.124, -0.744, 9.957], [-0.038, -6.67, 9.934], [3.637, -3.71, 9.958], [-2.421, -5.851, 10.32], [1.259, -2.893, 10.325], [-3.46, -2.879, 10.321], [-1.378, -8.807, 10.322], [2.298, -5.848, 10.35], [-1.371, -5.486, 11.698], [2.308, -2.508, 11.721], [-2.404, -2.518, 11.71], [-0.33, -8.429, 11.701], [3.385, -5.464, 11.743], [0.968, -4.657, 12.173], [-3.705, -4.586, 12.171], [-0.01, -1.716, 12.182], [2.008, -7.607, 12.17], [-2.693, -7.605, 12.207], [-1.395, -3.838, 12.276], [-6.127, -3.81, 12.284], [4.422, -6.822, 12.38], [-0.376, -6.788, 12.351], [3.342, -3.757, 12.389], [0.471, -9.453, 14.454], [-4.138, -5.933, 14.479], [-5.273, -11.53, 14.61], [-1.846, -7.429, 14.854], [-9.683, -7.088, 14.45], [-2.847, -9.979, 14.512], [-7.793, -9.401, 14.392], [-7.021, -6.254, 14.657], [-5.236, -8.522, 14.044], [-0.856, -10.52, 16.852], [-5.339, -6.681, 16.942], [1.997, -9.699, 16.918], [-3.143, -8.616, 16.986], [-2.53, -5.574, 16.867], [-3.569, -11.565, 16.928], [-0.125, -7.682, 16.977], [-8.135, -7.669, 16.895], [-5.864, -9.552, 16.718], [-8.688, -5.992, 19.236], [-6.419, -7.966, 19.236], [-5.893, -5.005, 19.236], [-4.151, -9.939, 19.236], [-3.624, -6.979, 19.236], [-3.098, -4.018, 19.236], [-1.356, -8.952, 19.236], [-0.83, -5.992, 19.236], [1.439, -7.966, 19.236], [0.332, -9.281, 21.604], [-4.205, -5.334, 21.604], [-5.258, -11.255, 21.604], [-1.937, -7.308, 21.604], [-9.795, -7.308, 21.604], [-2.463, -10.268, 21.604], [-7.526, -9.281, 21.604], [-7.0, -6.321, 21.604], [-4.732, -8.294, 21.604]]}, "structure_relaxed_by_DFT": {"cell_angstrom": [[-8.385, -2.96, 0.0], [6.805, -5.921, 0.0], [0.0, 0.0, 27.104]], "elements": ["B", "B", "B", "B", "B", "Sc", "Sc", "Sc", "Sc", "Sc", "B", "B", "B", "B", "B", "B", "B", "B", "B", "B", "Sc", "Sc", "Sc", "Sc", "Sc", "B", "B", "B", "B", "B", "B", "B", "B", "B", "B", "Sc", "Sc", "Sc", "Sc", "Sc", "B", "B", "B", "B", "B", "B", "B", "B", "B", "B", "Sc", "Sc", "Sc", "Sc", "Sc", "B", "B", "B", "B", "B", "Au", "Au", "Au", "Au", "Au", "Au", "Au", "Au", "Au", "Au", "Au", "Au", "Au", "Au", "Au", "Au", "Au", "Au", "Au", "Au", "Au", "Au", "Au", "Au", "Au", "Au", "Au", "Au", "Au", "Au", "Au", "Au", "Au", "Au", "Au", "Au"], "positions_angstrom": [[-1.901, -5.664, 5.5], [1.769, -2.703, 5.5], [-2.946, -2.703, 5.5], [-0.856, -8.624, 5.5], [2.814, -5.664, 5.5], [0.509, -4.813, 5.573], [-4.206, -4.813, 5.573], [-0.536, -1.853, 5.573], [1.554, -7.773, 5.573], [5.224, -4.813, 5.573], [-1.879, -3.991, 5.987], [-6.594, -3.991, 5.987], [3.881, -6.952, 5.987], [-0.834, -6.952, 5.987], [2.836, -3.991, 5.987], [-0.763, -3.598, 7.416], [-5.478, -3.598, 7.416], [4.997, -6.558, 7.416], [0.282, -6.558, 7.416], [3.952, -3.598, 7.416], [-2.11, -5.739, 7.844], [1.56, -2.778, 7.844], [-3.155, -2.778, 7.844], [-1.065, -8.699, 7.844], [2.605, -5.739, 7.844], [0.244, -4.908, 8.146], [-4.471, -4.908, 8.146], [-0.801, -1.948, 8.146], [-5.516, -1.948, 8.146], [4.959, -4.908, 8.146], [1.289, -4.538, 9.594], [-3.432, -4.538, 9.586], [0.239, -1.579, 9.594], [-4.474, -1.575, 9.594], [-2.393, -7.501, 9.598], [-1.064, -3.702, 9.908], [-5.779, -3.702, 9.915], [-2.109, -0.738, 9.928], [-0.021, -6.664, 9.909], [3.652, -3.705, 9.933], [-2.409, -5.844, 10.301], [1.272, -2.881, 10.304], [-3.45, -2.872, 10.296], [-1.366, -8.801, 10.308], [2.313, -5.839, 10.324], [-1.333, -5.468, 11.66], [2.343, -2.497, 11.694], [-2.376, -2.499, 11.671], [-0.293, -8.41, 11.668], [3.417, -5.454, 11.722], [0.989, -4.637, 12.14], [-3.684, -4.575, 12.156], [0.007, -1.711, 12.179], [2.034, -7.598, 12.157], [-2.664, -7.59, 12.199], [-1.362, -3.823, 12.243], [-6.099, -3.796, 12.263], [4.444, -6.794, 12.328], [-0.336, -6.765, 12.315], [3.376, -3.754, 12.347], [0.427, -9.382, 14.404], [-4.108, -5.966, 14.441], [-5.293, -11.669, 14.556], [-1.843, -7.486, 14.814], [-9.601, -6.99, 14.4], [-2.983, -9.961, 14.453], [-7.858, -9.36, 14.366], [-6.969, -6.178, 14.6], [-5.32, -8.495, 14.062], [-0.89, -10.481, 16.749], [-5.346, -6.721, 16.85], [1.96, -9.748, 16.844], [-3.169, -8.628, 16.908], [-2.522, -5.546, 16.739], [-3.578, -11.574, 16.836], [-0.112, -7.674, 16.89], [-8.118, -7.673, 16.803], [-5.854, -9.609, 16.645], [-8.7, -6.017, 19.102], [-6.432, -7.99, 19.102], [-5.906, -5.03, 19.102], [-4.164, -9.964, 19.102], [-3.637, -7.004, 19.102], [-3.111, -4.043, 19.102], [-1.369, -8.977, 19.102], [-0.842, -6.017, 19.102], [1.426, -7.99, 19.102], [0.319, -9.306, 21.47], [-4.218, -5.359, 21.47], [-5.271, -11.28, 21.47], [-1.949, -7.333, 21.47], [-9.808, -7.333, 21.47], [-2.476, -10.293, 21.47], [-7.539, -9.306, 21.47], [-7.013, -6.346, 21.47], [-4.744, -8.319, 21.47]]}, "notes_on_the_results": {"warnings": ["To fit the cell, the film's area is enlarged by over 5%. The metal's surface energy is that strained film's. The comparison with measurements used unstrained ones, so it doesn't test this one.", "The work to part, the contact angle and any cap on the work of adhesion are the strained film's too. A thick film or a drop would shed the strain, and its values would need a less strained cell."]}, "run_times": ["search of a film's placings with PET-MAD (96 atoms): 65 s on 16 vCPUs (AMD EPYC).", "r²SCAN+rVV10 relaxation of a slab, 5 runs (36 to 96 atoms): 31 to 271 s each on 16 vCPUs (AMD EPYC, Intel Xeon).", "r²SCAN+rVV10 relaxation of a metal's crystal and slab, 4 runs (8 atoms): 27 to 73 s each on 16 vCPUs (Intel Xeon)."]}